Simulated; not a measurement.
{"formula": "Ba3BiRu2O9", "space_group": "P-3m1", "property": "magnetic ground state among collinear orders", "method": {"name": "r²SCAN", "program": "dft", "known_error": "On oxides and halides that come out as metals without a U in our tests, it told rightly whether a magnet has a net moment or is an antiferromagnet in 25 of 44, and gave moments to 32 of 38 that have no magnetic order. Its competing phases and elements may have used any of our builds. Put on one zero, their energies agreed within 0.13 meV per atom in nine of ten, but about one magnetic run in fifty ended in another state."}, "notes": ["The moments are spins alone, and a site's is that within a sphere whose radius is about 0.4 of its atom's shortest bond. That holds only a third to three quarters of a 4d or 5d ion's spin.", "A label such as O1 counts that element's sites, in the structure's order.", "The values with spin–orbit coupling rest on a further run, with no atom moved and the spins started along c. All the others leave it out.", "Without a U, r²SCAN can turn an insulating oxide or halide with moments into a metal.", "The magnetic orders were compared without spin–orbit coupling, which is strong on Ru, and can change which is lowest.", "r²SCAN can give a metal moments that are too large, or that the real one lacks, and can choose the wrong order."], "caution": "Some of these results are doubtful; see the notes after them.", "values": {"magnetic_order": "antiferromagnetic", "kind_of_order_is_decided_in_this_method": true, "net_moment_μB_per_formula_unit": 0.0, "site_moments_μB": {"Ru": [1.35, -1.35], "O1": [0.23, -0.23], "O2": [0.09, -0.09]}, "with_spin_orbit": {"sizes_of_spin_moments_μB": {"Ru": 1.35, "O": {"from": 0.09, "to": 0.23}}}, "without_it_on_the_same_k_points": {"sizes_of_spin_moments_μB": {"Ru": 1.35, "O": {"from": 0.09, "to": 0.23}}}, "list_of_orders": [{"order": "the ground state's order (spins opposed in none of the Ru–Ru pairs at 4.08 Å and all at 6.04 Å)", "energy_meV_per_magnetic_atom": -2.0}, {"order": "parallel spins", "energy_meV_per_magnetic_atom": 0}, {"order": "spins opposed in 1/6 of the Ru–Ru pairs at 4.08 Å and 1/3 at 6.04 Å", "energy_meV_per_magnetic_atom": 10.0}, {"order": "spins opposed in 1/3 of the Ru–Ru pairs at 4.08 Å and 1/3 at 6.04 Å", "energy_meV_per_magnetic_atom": 18.9}, {"order": "spins opposed in all of the Ru–Ru pairs at 4.08 Å and none at 6.04 Å", "energy_meV_per_magnetic_atom": 85}]}, "structure": {"cell": {"a": 5.866, "c": 7.266}, "sites": [["Ba", "1a", 0, 0, 0], ["Ba", "2d", "1/3", "2/3", 0.3222], ["Bi", "1b", 0, 0, 0.5], ["Ru", "2d", "1/3", "2/3", 0.844], ["O", "3e", 0.5, 0, 0], ["O", "6i", 0.1783, 0.8217, 0.6871]], "relaxed_in": "r²SCAN", "starting_structure": "a calculated one from the Alexandria database"}, "ground_state": {"method": "r²SCAN", "program": "dft", "energy_above_hull_meV_per_atom": 16}, "notes_on_the_results": {"notes": ["By their coarse meshes of k-points, the list's energies can be several meV off.", "Another structure of this formula, a measured one (COD 4030510) in space group C2/c, lies 10 meV per atom below the crystal.", "Spins are parallel out to 5.87 Å, and opposed in all of the Ru–Ru pairs at 6.04 Å and in none at 7.14 Å. The spins form (001) layers 2.3 to 5.0 Å apart, two up and two down. The pairs that O bridges at over 140° are Ru–O–Ru at 4.08 Å (180°), all parallel.", "This is the lowest state found from ten collinear starts. The list's distances and energies, per Ru, are from rougher runs with fewer k-points, on the structure relaxed from parallel spins. With the full k-points, and relaxed only where that promised a gain, this state lies 6.5 meV per Ru below parallel spins. Relaxing this order promised next to no gain, so its structure is the one to which the parallel start relaxed. The list leaves out further states, from +22 up.", "The ground state's Fermi level lies about 0.3 eV above a gap of about 0.3 eV, with 2 electrons between them for every 30 atoms."]}}